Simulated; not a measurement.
{"formula": "PuH2", "space_group": "Fm-3m", "property": "optical response and colour of a metal", "method": {"name": "r²SCAN", "program": "dft", "known_error": "In our tests on 21 metals, its reflectance near 633 nm missed the measured one by 4 percentage points in the median, but by 19 to 28 in copper, TiN and AuAl₂, and in an earlier test by 38 in VN."}, "notes": ["The spectrum is that of independent particles, without local fields or spin–orbit coupling. The free electrons' damping isn't calculated, but taken as 0.1 eV. The transitions between bands are smeared by 0.1 eV, and their lifetimes, which would smooth peaks and dips, are left out.", "A reflectance is a flat surface's at normal incidence, and the colour is that of its mirror reflection in daylight. They and ε are means over polarisations. The film is free-standing and has that mean ε, and the sunlight is AM1.5G. The sphere is far smaller than the wavelength, and a value for a range is a mean over photon energy. The dip is the lowest clear local minimum from 390 to 750 nm, and its place is only rough.", "The remaining notes are on the crystal's structure and ground state.", "A partly filled 5f shell has several states in r²SCAN, and a calculation can end in one that is up to 0.1 eV per atom above the lowest, with another gap and another ranking of the magnetic orders.", "DFT can miss strong correlation in the 5f bands of plutonium, so the real states at the Fermi level may be quite different.", "The ground state's two gaps alone don't show whether spin–orbit coupling has inverted the bands.", "r²SCAN can give a metal moments that are too large, or that the real one lacks, and can choose the wrong order."], "caution": "Some of these results are doubtful; see the notes after them.", "structure": {"cell": {"a": 5.334}, "sites": [["Pu", "4a", 0, 0, 0], ["H", "8c", 0.25, 0.25, 0.25]], "relaxed_in": "r²SCAN", "starting_structure": "a measured one from the Crystallography Open Database"}, "values": {"unscreened_plasma_energy_of_free_electrons_eV": null, "lowest_plasmon_eV": null, "interband_onset_eV": null, "reflectance_percent": {"450 nm": 25, "550 nm": 31, "633 nm": 42, "650 nm": 43}, "permittivity_at_633_nm": {"ε1": 0.59, "ε2": 9.8}, "dip_in_reflectance": {"wavelength_nm": 490, "reflectance_percent": 23}, "interband_ε2": {"0.5 eV": 12, "0.75 eV": 8.6, "1 eV": 9.9, "1.25 eV": 21, "1.5 eV": 15, "2 eV": 9.2, "3 eV": 6.7, "5 eV": 4.7}, "colour_CIELAB": {"L*": 63, "a*": 10, "b*": 10, "C*": 14}, "sunlight_absorbed_by_an_opaque_piece_percent": 61, "daylight_through_a_10_nm_film_percent": 53, "width_of_hyperbolic_range_eV": null, "absorption_of_a_small_sphere_in_water_um2_per_um3": {"400 to 700 nm": 21, "700 to 1350 nm": 6.0}, "mean_interband_ε2_from_800_to_2500_nm": 13}, "ground_state": {"method": "r²SCAN", "program": "dft", "energy_above_hull_meV_per_atom": 0, "magnetic_order": "antiferromagnetic"}, "notes_on_the_results": {"notes": ["In this method it is a semimetal, whose few free carriers depend on how the Fermi level is smeared. Their plasma energy comes out about 0.4 eV (0.5 at 45° from c, 0.5 at 35° from a and 0.1 at 55° from a), which is too rough to count as a value, and the plasmon gets none either.", "Up to 8 eV, the mean ε₂ of the transitions between bands has local peaks of 21 at 1.2 eV, 6.8 at 3.0 eV, 4.9 at 4.8 eV and 6.6 at 6.2 eV. It is already over 1 at 0.3 eV, the lowest energy that is looked at, so no onset is given.", "At 633 nm, by axis, ε is −0.93 + 8.0i at 45° from a, −0.93 + 8.0i at 35° from c and 3.6 + 13i at 55° from a.", "Between 0.5 and 5 eV, a small sphere of it in water absorbs with its most prominent peak at 3.20 eV, where its cross-section for each volume is 36 μm² per μm³ and ε is 0.34 + 4.5i for the polarisation that absorbs most. The sphere's plasmon needs ε₁ near −3.5 and a small ε₂.", "From 1.52 eV to 2.05 eV, ε₁ is negative for one polarisation and positive for another. But to count as hyperbolic it has to be larger in size than ε₂ in both, and no such range is 0.05 eV wide. Within that stretch it comes nearest at 1.88 eV, where ε is −1.3 + 9.7i at 40° from a and 5.5 + 13i at 55° from a.", "These are the figures of the magnetic order that is given, and can change much with that order. The plasma energy and colour can be far off if the moments are false. Correlation, which makes the electrons of a narrow f band heavier, is left out, so the real plasma energies are probably lower. Its magnetic order, with its orbitals, has less symmetry than the structure, and so adds to any difference between polarisations. Domains, or warmth, would average that part out. r²SCAN misplaces the f levels of Pu, so the transitions from or to them are unreliable.", "The order of its spins splits polarisations that the structure makes alike, so its contrast between polarisations and any hyperbolic range may owe something to that order, and aren't given as values.", "The remaining notes are on the crystal's structure and ground state.", "The ground state's moments on plutonium are the spins alone, without the orbital moments that spin–orbit coupling brings. The real moments on plutonium, and their order, may be quite different, or they may vanish.", "In its magnetic order, a distortion strains the crystal by up to 1.8% and shifts atoms by up to 0.05 Å, which is averaged out in the structure that is given.", "The ground state's bands, in r²SCAN, touch or overlap only slightly, and that functional can close a real gap."]}, "run_times": {"this_property": ["r²SCAN single point with independent-particle optics (6 atoms, 500 k-points, 49 empty bands, spin-polarised): 48 min on 4 vCPUs (AMD EPYC)."]}}